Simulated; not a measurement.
{"series": "A molecule parts over two of the surface's atoms (the etchant: HCl; the proton's relay: none; the surface: bare rutile SnO₂(110); the atoms to which its halves are drawn: Sn and O; the earlier steps' gas: HCl)", "what_changes": "the number of earlier steps on that atom", "about": "These values are gathered from the members' own records, and the series may have further members that aren't given here. A pair of members is compared in the methods that have both. The methods disagree on it if two put it in opposite orders, each by more than any stated margin, and it's otherwise too close to tell if one is within that margin. Signs are counted likewise. A percentage is null where the mean size is within the margin. Agreement between methods doesn't show that they're right.", "quantities": [{"quantity": "the adsorption energy, in eV", "methods_and_checks": ["Plane-wave PAW DFT on slabs in VASP 6.6.1, with no zero-point terms. A learned potential proposed the structures, r²SCAN+rVV10 converged them, and any other method is a single point on those. This sort of step hasn't been checked against measurements. Where 17 saddles from the same search were set against experiments, mostly for small molecules on silicon and metals, r²SCAN+rVV10's energy from the gas was off by 0.38 eV on average (70% of their mean size), and too low in 16. These checks, and any counts of repeated searches, are from calculations in our DFT code, another code. The quickest 26 of 28 steps that were searched afresh in both codes had the same sort of outcome, though in one a search found only a part of the path. Their r²SCAN+rVV10 barriers and other energies differed by a mean 0.018 eV (under 2%), and by at most 0.05 eV but for two reaction energies (0.13 and 0.28 eV), whose searches probably found different products. The other 2 weren't compared. RPBE has no dispersion term, so can put a state that dispersion binds, as it does a large adsorbed molecule, far too high. The methods' agreement is therefore also counted without it."], "members": [{"member": "1", "note": "Its own record lists a doubt.", "r²SCAN+rVV10": -0.89, "HSE06-D3(BJ)": -0.85, "rev-vdW-DF2": -0.76, "RPBE": -0.17}, {"member": "2", "note": "Its own record lists a doubt. Its path also pulls a cation from its site.", "r²SCAN+rVV10": -0.33, "HSE06-D3(BJ)": -0.3, "rev-vdW-DF2": -0.21, "RPBE": -0.16}], "agreement": {"margin": 0.03, "all methods but RPBE": {"on_each_member's_sign": {"agree": 2, "disagree": 0}, "on_each_pair's_order": {"agree": 1, "disagree": 0}}, "all methods": {"on_each_member's_sign": {"agree": 2, "disagree": 0}, "on_each_pair's_order": {"agree": 0, "disagree": 0, "too_close_to_tell": 1}}, "HSE06-D3(BJ) against r²SCAN+rVV10": {"on_each_member's_sign": {"agree": 2, "disagree": 0}, "on_each_pair's_order": {"agree": 1, "disagree": 0}, "mean_difference": 0.035, "mean_absolute_difference_as_percent_of_the_mean_size": 5.7, "mean_absolute_difference_in_changes_between_members_as_percent_of_their_mean_size": 1.8}, "rev-vdW-DF2 against r²SCAN+rVV10": {"on_each_member's_sign": {"agree": 2, "disagree": 0}, "on_each_pair's_order": {"agree": 1, "disagree": 0}, "mean_difference": 0.125, "mean_absolute_difference_as_percent_of_the_mean_size": 20.5, "mean_absolute_difference_in_changes_between_members_as_percent_of_their_mean_size": 1.8}, "RPBE against r²SCAN+rVV10": {"on_each_member's_sign": {"agree": 2, "disagree": 0}, "on_each_pair's_order": {"agree": 0, "disagree": 0, "too_close_to_tell": 1}, "mean_difference": 0.445, "mean_absolute_difference_as_percent_of_the_mean_size": 73.0, "mean_absolute_difference_in_changes_between_members_as_percent_of_their_mean_size": 98.2}}}]}